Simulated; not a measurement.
{"material": "monolayer HfSe₂ on Pt(110)", "family": "contacts to monolayer semiconductors", "design": {"channel": "HfSe2", "contact": "Pt", "face": "(110)"}, "system": "monolayer HfSe₂ on Pt(110)", "channel": "HfSe₂", "contact": "Pt", "contact_structure": "fcc", "contact_face": "(110)", "method": "One unstrained sheet on a slab of the contact, relaxed in r²SCAN+rVV10 by our DFT code, with 0.1 eV of Gaussian smearing, from a structure that the learned potential PET-MAD had chosen and relaxed. The Fermi level and the electrostatic potential are from r²SCAN+rVV10 single points in our DFT code. The work of separation is from r²SCAN+rVV10 single points on the whole and its two parts, in our DFT code. The free sheet's HSE06 band edges, from our DFT code, with corrections for spin–orbit coupling and the k-mesh from r²SCAN+rVV10 in VASP 6.6.1 (our patched build), are placed by the electrostatic potential at the sheet's innermost atoms. The values are the cells' weighted mean. The sheet can shift the work function even of this contact's underside, so that is taken from a single point on each bare slab, with the contact's atoms left in place, in r²SCAN+rVV10 in our DFT code. The change in the vacuum level is counted from that bare underside too, so it includes any change that the sheet makes by moving the contact's top atoms.", "check_against_measurements": {"summary": "Against published spectra of 18 monolayers on clean conductors (such as those of Bruix et al.), hole barriers were 0.20 eV off (root mean square, and 0.64 at worst), and the change from one channel to another 0.13 eV off, while three monolayer transistors' electron barriers (Xing et al. and Liu et al.) were 0.16 to 0.63 eV under the calculated ones. The change from one contact to another is much less sure: in those spectra it was 0.23 eV off, no better than predicting no change (0.20), and in devices, mostly of thicker flakes that were calculated as one sheet, it was 0.34 eV off against 0.42, a gain that rests on one laboratory's series, with only 5 of 14 large calculated changes measured at half their size or more. One more measured contact gave no result, as its relaxation didn't settle. A later comparison, with one spectrum each of MoSSe, WSSe, PtTe₂, phosphorene, arsenene and PbI₂ (such as that of Sakano et al.), was worse: their hole barriers were 0.38 eV off (0.73 for phosphorene), and a change of channel 0.41 eV, against 0.73 for predicting none. Beyond those, only the dichalcogenides of Mo and W, PtSe₂, InSe and GaSe were compared. The other properties, the metallic compounds and most of the other contacts weren't.", "properties": {"electron barrier": {"bar": "missed, with an error of 0.23 eV in a change of contact in spectra, against 0.20 for predicting no change, though it met the bar in devices and, over all the spectra, for a change of channel", "least_change_taken_as_resolved": "0.45 eV"}, "hole barrier": {"bar": "missed, with an error of 0.23 eV in a change of contact in spectra, against 0.20 for predicting no change, though it met the bar in devices and, over all the spectra, for a change of channel", "least_change_taken_as_resolved": "0.45 eV"}}, "failed": {"a barrier's change between two contacts, against spectra": "an error in a change of 0.23 eV, against a bar of 0.40 and 0.20 for predicting no change, though it beat that against devices"}}, "limits": "This is an ideal, clean and static contact to an undoped sheet, unlike a metal that is evaporated straight onto one. The free sheet's edges are moved rigidly, which leaves out the contact's screening of the gap and the mixing of their states. Barriers read from transistors can be far lower. Only pure Fe, Co and Ni have spin, and no charge density wave is looked for, though a contact's free top layer can relax into one. A thin slab's work function and the change in its vacuum level swing with its thickness, and the sheet can settle differently on each slab. Here the two slabs' changes are 0.21 eV apart (3.9% of the work function).", "caution": "Some of these results are doubtful; see the notes after them.", "definitions": "The electron barrier is the sheet's conduction edge less the Fermi level, and the hole barrier the Fermi level less its valence edge. The spacing is between the two facing planes of atoms. The work of separation parts the two without letting either relax.", "free_sheet": {"structure": "1T", "lattice_A": [3.754, 3.754], "ionisation_energy_eV": 5.908, "electron_affinity_eV": 4.772}, "values": {"electron_barrier_eV": 0.425, "hole_barrier_eV": 0.711, "work_function_of_slab_underside_eV": 5.374, "vacuum_level_change_on_adding_sheet_eV": -0.386, "rigid_work_of_separation_J_per_m2": 1.372, "spacing_between_outer_planes_A": 2.238}, "cells": [{"contact_thickness": "6 planes", "contact_strains": [0.0414, -0.0434], "area_A2": 97.66, "weight": 0.5, "values": {"electron_barrier_eV": 0.439, "hole_barrier_eV": 0.697, "work_function_of_slab_underside_eV": 5.439, "vacuum_level_change_on_adding_sheet_eV": -0.49, "rigid_work_of_separation_J_per_m2": 1.504, "spacing_between_outer_planes_A": 2.204}, "largest_force_eV_per_A": 0.039, "structure_from_learned_potential": {"cell_A": [[-0.0, 6.503, 0.0], [-15.018, 0.0, 0.0], [0.0, 0.0, 26.362]], "symbols": ["Hf", "Se", "Se", "Hf", "Se", "Se", "Hf", "Se", "Se", "Hf", "Se", "Se", "Hf", "Se", "Se", "Hf", "Se", "Se", "Hf", "Se", "Se", "Hf", "Se", "Se", "Pt", "Pt", "Pt", "Pt", "Pt", "Pt", "Pt", "Pt", "Pt", "Pt", "Pt", "Pt", "Pt", "Pt", "Pt", "Pt", "Pt", "Pt", "Pt", "Pt", "Pt", "Pt", "Pt", "Pt", "Pt", "Pt", "Pt", "Pt", "Pt", "Pt", "Pt", "Pt", "Pt", "Pt", "Pt", "Pt", "Pt", "Pt", "Pt", "Pt", "Pt", "Pt", "Pt", "Pt", "Pt", "Pt", "Pt", "Pt", "Pt", "Pt", "Pt", "Pt", "Pt", "Pt"], "positions_A": [[-12.157, 5.436, 17.717], [-12.077, 7.621, 19.258], [-10.247, 6.537, 16.224], [-14.033, 8.718, 17.83], [-13.99, 10.9, 19.317], [-12.225, 9.785, 16.11], [-8.256, 5.499, 17.699], [-8.285, 7.72, 19.122], [-6.41, 6.512, 16.035], [-10.266, 8.778, 17.698], [-10.198, 10.928, 19.231], [-8.427, 9.847, 16.103], [-4.541, 5.507, 17.719], [-4.666, 7.684, 19.22], [-2.657, 6.586, 16.168], [-6.4, 8.762, 17.469], [-6.435, 10.854, 19.187], [-4.438, 9.877, 16.064], [-0.901, 5.449, 17.766], [-0.861, 7.609, 19.362], [0.984, 6.591, 16.206], [-2.704, 8.703, 17.781], [-2.741, 10.888, 19.332], [-0.82, 9.764, 16.172], [0.12, -0.029, 13.891], [-1.584, 2.202, 13.964], [-5.031, -0.048, 13.918], [-3.413, 4.26, 13.921], [-6.556, 2.176, 14.05], [-9.995, -0.008, 13.836], [-8.299, 4.296, 13.87], [-11.619, 2.174, 13.892], [-13.236, 4.307, 13.887], [-12.483, 0.003, 12.558], [-14.172, 2.173, 12.566], [-2.482, -0.01, 12.662], [-0.831, 4.338, 12.588], [-4.16, 2.122, 12.567], [-7.483, 0.018, 12.596], [-5.85, 4.298, 12.554], [-9.124, 2.15, 12.553], [-10.8, 4.316, 12.539], [-10.012, 0.0, 11.182], [-11.681, 2.168, 11.182], [-15.018, 0.0, 11.182], [-13.349, 4.335, 11.182], [-1.669, 2.168, 11.182], [-5.006, 0.0, 11.182], [-3.337, 4.335, 11.182], [-6.675, 2.168, 11.182], [-8.343, 4.335, 11.182], [-7.509, 0.0, 9.711], [-9.178, 2.168, 9.711], [-12.515, 0.0, 9.711], [-10.846, 4.335, 9.711], [-14.184, 2.168, 9.711], [-2.503, 0.0, 9.711], [-0.834, 4.335, 9.711], [-4.172, 2.168, 9.711], [-5.84, 4.335, 9.711], [-5.006, 0.0, 8.24], [-6.675, 2.168, 8.24], [-10.012, 0.0, 8.24], [-8.343, 4.335, 8.24], [-11.681, 2.168, 8.24], [0.0, 0.0, 8.24], [-13.349, 4.335, 8.24], [-1.669, 2.168, 8.24], [-3.337, 4.335, 8.24], [-2.503, 0.0, 7.0], [-4.172, 2.168, 7.0], [-7.509, 0.0, 7.0], [-5.84, 4.335, 7.0], [-9.178, 2.168, 7.0], [-12.515, 0.0, 7.0], [-10.846, 4.335, 7.0], [-14.184, 2.168, 7.0], [-0.834, 4.335, 7.0]]}, "structure_after_dft": {"cell_A": [[-0.0, 6.503, 0.0], [-15.018, 0.0, 0.0], [0.0, 0.0, 26.362]], "symbols": ["Hf", "Se", "Se", "Hf", "Se", "Se", "Hf", "Se", "Se", "Hf", "Se", "Se", "Hf", "Se", "Se", "Hf", "Se", "Se", "Hf", "Se", "Se", "Hf", "Se", "Se", "Pt", "Pt", "Pt", "Pt", "Pt", "Pt", "Pt", "Pt", "Pt", "Pt", "Pt", "Pt", "Pt", "Pt", "Pt", "Pt", "Pt", "Pt", "Pt", "Pt", "Pt", "Pt", "Pt", "Pt", "Pt", "Pt", "Pt", "Pt", "Pt", "Pt", "Pt", "Pt", "Pt", "Pt", "Pt", "Pt", "Pt", "Pt", "Pt", "Pt", "Pt", "Pt", "Pt", "Pt", "Pt", "Pt", "Pt", "Pt", "Pt", "Pt", "Pt", "Pt", "Pt", "Pt"], "positions_A": [[-12.181, 5.449, 17.653], [-12.09, 7.607, 19.23], [-10.265, 6.554, 16.166], [-14.039, 8.728, 17.807], [-13.965, 10.904, 19.294], [-12.243, 9.782, 16.074], [-8.304, 5.488, 17.705], [-8.202, 7.777, 18.927], [-6.363, 6.313, 15.975], [-10.285, 8.731, 17.7], [-10.221, 10.932, 19.188], [-8.614, 9.937, 16.026], [-4.51, 5.54, 17.78], [-4.767, 7.796, 19.022], [-2.629, 6.598, 16.195], [-6.421, 8.771, 16.903], [-6.442, 10.752, 18.992], [-4.241, 9.985, 16.031], [-0.872, 5.47, 17.771], [-0.835, 7.619, 19.369], [0.952, 6.608, 16.165], [-2.663, 8.708, 17.791], [-2.716, 10.895, 19.348], [-0.807, 9.778, 16.155], [0.062, -0.006, 13.882], [-1.612, 2.219, 13.941], [-5.084, -0.009, 13.883], [-3.43, 4.28, 13.853], [-6.585, 2.223, 14.148], [-10.039, 0.021, 13.802], [-8.353, 4.296, 13.823], [-11.672, 2.203, 13.86], [-13.321, 4.327, 13.858], [-12.516, 0.011, 12.565], [-14.196, 2.176, 12.555], [-2.505, 0.013, 12.662], [-0.839, 4.348, 12.568], [-4.205, 2.142, 12.551], [-7.509, 0.041, 12.588], [-5.88, 4.309, 12.555], [-9.151, 2.165, 12.533], [-10.836, 4.334, 12.533], [-10.012, 0.0, 11.162], [-11.681, 2.168, 11.162], [-15.018, 0.0, 11.162], [-13.349, 4.335, 11.162], [-1.669, 2.168, 11.162], [-5.006, 0.0, 11.162], [-3.337, 4.335, 11.162], [-6.675, 2.168, 11.162], [-8.343, 4.335, 11.162], [-7.509, 0.0, 9.772], [-9.178, 2.168, 9.772], [-12.515, 0.0, 9.772], [-10.846, 4.335, 9.772], [-14.184, 2.168, 9.772], [-2.503, 0.0, 9.772], [-0.834, 4.335, 9.772], [-4.172, 2.168, 9.772], [-5.84, 4.335, 9.772], [-5.006, 0.0, 8.288], [-6.675, 2.168, 8.288], [-10.012, 0.0, 8.288], [-8.343, 4.335, 8.288], [-11.681, 2.168, 8.288], [0.0, 0.0, 8.288], [-13.349, 4.335, 8.288], [-1.669, 2.168, 8.288], [-3.337, 4.335, 8.288], [-2.503, 0.0, 7.091], [-4.172, 2.168, 7.091], [-7.509, 0.0, 7.091], [-5.84, 4.335, 7.091], [-9.178, 2.168, 7.091], [-12.515, 0.0, 7.091], [-10.846, 4.335, 7.091], [-14.184, 2.168, 7.091], [-0.834, 4.335, 7.091]]}}, {"contact_thickness": "7 planes", "contact_strains": [0.0414, -0.0434], "area_A2": 97.66, "weight": 0.5, "values": {"electron_barrier_eV": 0.411, "hole_barrier_eV": 0.725, "work_function_of_slab_underside_eV": 5.309, "vacuum_level_change_on_adding_sheet_eV": -0.282, "rigid_work_of_separation_J_per_m2": 1.241, "spacing_between_outer_planes_A": 2.272}, "largest_force_eV_per_A": 0.03, "structure_from_learned_potential": {"cell_A": [[-0.0, 6.503, 0.0], [-15.018, 0.0, 0.0], [0.0, 0.0, 27.768]], "symbols": ["Hf", "Se", "Se", "Hf", "Se", "Se", "Hf", "Se", "Se", "Hf", "Se", "Se", "Hf", "Se", "Se", "Hf", "Se", "Se", "Hf", "Se", "Se", "Hf", "Se", "Se", "Pt", "Pt", "Pt", "Pt", "Pt", "Pt", "Pt", "Pt", "Pt", "Pt", "Pt", "Pt", "Pt", "Pt", "Pt", "Pt", "Pt", "Pt", "Pt", "Pt", "Pt", "Pt", "Pt", "Pt", "Pt", "Pt", "Pt", "Pt", "Pt", "Pt", "Pt", "Pt", "Pt", "Pt", "Pt", "Pt", "Pt", "Pt", "Pt", "Pt", "Pt", "Pt", "Pt", "Pt", "Pt", "Pt", "Pt", "Pt", "Pt", "Pt", "Pt", "Pt", "Pt", "Pt", "Pt", "Pt", "Pt", "Pt", "Pt", "Pt", "Pt", "Pt", "Pt"], "positions_A": [[-12.116, 5.426, 19.124], [-12.043, 7.609, 20.67], [-10.207, 6.532, 17.632], [-13.992, 8.706, 19.23], [-13.948, 10.886, 20.724], [-12.17, 9.771, 17.525], [-8.221, 5.484, 19.104], [-8.25, 7.697, 20.549], [-6.361, 6.506, 17.464], [-10.22, 8.765, 19.122], [-10.161, 10.918, 20.645], [-8.382, 9.828, 17.515], [-4.505, 5.489, 19.156], [-4.622, 7.674, 20.65], [-2.631, 6.568, 17.592], [-6.366, 8.75, 18.91], [-6.408, 10.846, 20.616], [-4.412, 9.867, 17.49], [-0.858, 5.437, 19.177], [-0.817, 7.598, 20.768], [1.022, 6.577, 17.609], [-2.669, 8.692, 19.194], [-2.694, 10.872, 20.753], [-0.786, 9.756, 17.581], [0.123, -0.035, 15.289], [-1.585, 2.184, 15.364], [-5.016, -0.048, 15.3], [-3.384, 4.272, 15.315], [-6.56, 2.16, 15.421], [-9.982, -0.01, 15.23], [-8.282, 4.298, 15.267], [-11.622, 2.167, 15.277], [-13.238, 4.304, 15.27], [-12.474, -0.002, 13.983], [-14.17, 2.167, 13.995], [-2.467, -0.013, 14.086], [-0.826, 4.33, 14.02], [-4.143, 2.12, 13.999], [-7.48, 0.012, 14.016], [-5.836, 4.29, 13.984], [-9.119, 2.15, 13.982], [-10.789, 4.312, 13.971], [-10.012, 0.0, 12.562], [-11.681, 2.168, 12.562], [-15.018, 0.0, 12.562], [-13.349, 4.335, 12.562], [-1.669, 2.168, 12.562], [-5.006, 0.0, 12.562], [-3.337, 4.335, 12.562], [-6.675, 2.168, 12.562], [-8.343, 4.335, 12.562], [-7.509, 0.0, 11.135], [-9.178, 2.168, 11.135], [-12.515, 0.0, 11.135], [-10.846, 4.335, 11.135], [-14.184, 2.168, 11.135], [-2.503, 0.0, 11.135], [-0.834, 4.335, 11.135], [-4.172, 2.168, 11.135], [-5.84, 4.335, 11.135], [-5.006, 0.0, 9.728], [-6.675, 2.168, 9.728], [-10.012, 0.0, 9.728], [-8.343, 4.335, 9.728], [-11.681, 2.168, 9.728], [0.0, 0.0, 9.728], [-13.349, 4.335, 9.728], [-1.669, 2.168, 9.728], [-3.337, 4.335, 9.728], [-2.503, 0.0, 8.224], [-4.172, 2.168, 8.224], [-7.509, 0.0, 8.224], [-5.84, 4.335, 8.224], [-9.178, 2.168, 8.224], [-12.515, 0.0, 8.224], [-10.846, 4.335, 8.224], [-14.184, 2.168, 8.224], [-0.834, 4.335, 8.224], [0.0, 0.0, 7.0], [-1.669, 2.168, 7.0], [-5.006, 0.0, 7.0], [-3.337, 4.335, 7.0], [-6.675, 2.168, 7.0], [-10.012, 0.0, 7.0], [-8.343, 4.335, 7.0], [-11.681, 2.168, 7.0], [-13.349, 4.335, 7.0]]}, "structure_after_dft": {"cell_A": [[-0.0, 6.503, 0.0], [-15.018, 0.0, 0.0], [0.0, 0.0, 27.768]], "symbols": ["Hf", "Se", "Se", "Hf", "Se", "Se", "Hf", "Se", "Se", "Hf", "Se", "Se", "Hf", "Se", "Se", "Hf", "Se", "Se", "Hf", "Se", "Se", "Hf", "Se", "Se", "Pt", "Pt", "Pt", "Pt", "Pt", "Pt", "Pt", "Pt", "Pt", "Pt", "Pt", "Pt", "Pt", "Pt", "Pt", "Pt", "Pt", "Pt", "Pt", "Pt", "Pt", "Pt", "Pt", "Pt", "Pt", "Pt", "Pt", "Pt", "Pt", "Pt", "Pt", "Pt", "Pt", "Pt", "Pt", "Pt", "Pt", "Pt", "Pt", "Pt", "Pt", "Pt", "Pt", "Pt", "Pt", "Pt", "Pt", "Pt", "Pt", "Pt", "Pt", "Pt", "Pt", "Pt", "Pt", "Pt", "Pt", "Pt", "Pt", "Pt", "Pt", "Pt", "Pt"], "positions_A": [[-12.093, 5.425, 19.068], [-12.033, 7.588, 20.626], [-10.185, 6.541, 17.58], [-13.978, 8.692, 19.181], [-13.915, 10.87, 20.669], [-12.12, 9.742, 17.503], [-8.209, 5.462, 19.063], [-8.192, 7.679, 20.493], [-6.302, 6.454, 17.445], [-10.166, 8.722, 19.133], [-10.15, 10.916, 20.597], [-8.391, 9.826, 17.458], [-4.476, 5.494, 19.197], [-4.628, 7.706, 20.607], [-2.62, 6.559, 17.602], [-6.338, 8.743, 18.763], [-6.406, 10.803, 20.558], [-4.344, 9.91, 17.474], [-0.828, 5.448, 19.16], [-0.788, 7.6, 20.744], [1.013, 6.566, 17.556], [-2.645, 8.693, 19.173], [-2.658, 10.866, 20.75], [-0.784, 9.751, 17.548], [0.047, -0.005, 15.26], [-1.628, 2.216, 15.318], [-5.084, -0.005, 15.249], [-3.444, 4.294, 15.263], [-6.656, 2.183, 15.301], [-10.049, 0.026, 15.19], [-8.353, 4.321, 15.231], [-11.703, 2.218, 15.224], [-13.351, 4.339, 15.204], [-12.516, 0.015, 13.968], [-14.215, 2.178, 13.961], [-2.508, 0.007, 14.069], [-0.865, 4.353, 13.976], [-4.173, 2.146, 13.966], [-7.54, 0.018, 13.978], [-5.868, 4.326, 13.947], [-9.175, 2.177, 13.949], [-10.838, 4.343, 13.945], [-10.012, 0.0, 12.537], [-11.681, 2.168, 12.537], [-15.018, 0.0, 12.537], [-13.349, 4.335, 12.537], [-1.669, 2.168, 12.537], [-5.006, 0.0, 12.537], [-3.337, 4.335, 12.537], [-6.675, 2.168, 12.537], [-8.343, 4.335, 12.537], [-7.509, 0.0, 11.138], [-9.178, 2.168, 11.138], [-12.515, 0.0, 11.138], [-10.846, 4.335, 11.138], [-14.184, 2.168, 11.138], [-2.503, 0.0, 11.138], [-0.834, 4.335, 11.138], [-4.172, 2.168, 11.138], [-5.84, 4.335, 11.138], [-5.006, 0.0, 9.766], [-6.675, 2.168, 9.766], [-10.012, 0.0, 9.766], [-8.343, 4.335, 9.766], [-11.681, 2.168, 9.766], [0.0, 0.0, 9.766], [-13.349, 4.335, 9.766], [-1.669, 2.168, 9.766], [-3.337, 4.335, 9.766], [-2.503, 0.0, 8.276], [-4.172, 2.168, 8.276], [-7.509, 0.0, 8.276], [-5.84, 4.335, 8.276], [-9.178, 2.168, 8.276], [-12.515, 0.0, 8.276], [-10.846, 4.335, 8.276], [-14.184, 2.168, 8.276], [-0.834, 4.335, 8.276], [0.0, 0.0, 7.069], [-1.669, 2.168, 7.069], [-5.006, 0.0, 7.069], [-3.337, 4.335, 7.069], [-6.675, 2.168, 7.069], [-10.012, 0.0, 7.069], [-8.343, 4.335, 7.069], [-11.681, 2.168, 7.069], [-13.349, 4.335, 7.069]]}}], "notes_on_the_results": {"notes": ["the sheet is chemically bound, by over 1 J/m², so mixed states may lie in its gap, and the barriers only say where the free sheet's edges would lie"]}, "run_times": ["starting structure from the learned potential PET-MAD, 2 runs (78 to 87 atoms): 72 to 80 s each on 16 vCPUs (AMD EPYC).", "r²SCAN+rVV10 relaxation in our DFT code, 2 runs (78 to 87 atoms): 2,826 to 4,128 s each on 16 vCPUs (Intel Xeon).", "r²SCAN+rVV10 single point in our DFT code, 2 runs (78 to 87 atoms): 142 to 403 s each on 60 vCPUs (AMD EPYC, Intel Xeon).", "r²SCAN+rVV10 single points on the whole and its two parts in our DFT code, 2 runs (78 to 87 atoms): 473 to 492 s each on 16 vCPUs (AMD EPYC).", "single point in r²SCAN+rVV10, in our DFT code, 2 runs (54 to 63 atoms): 120 to 412 s each on 16 vCPUs (AMD EPYC, Intel Xeon)."]}